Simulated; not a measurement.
{"formula": "Gd3MoO7", "space_group": "P2_12_12_1", "property": "surface energy and band edges", "of": {"face": "(1 0 0)", "termination": "O (out of GdO), with GdO at 0.14 Å, Gd (out of GdO) at 0.77 Å and O at 0.92 Å beneath it as cut"}, "method": {"name": "r²SCAN+U (U = 2.7 eV on Mo) on a slab", "program": "dft"}, "notes": ["Those differ slightly, which adds to the error of any difference between the runs, and can by itself fail a check.", "The cut isn't flat, but goes round some atoms.", "The cut breaks 10.1 Gd–O (2.23 to 2.56 Å) and 5.1 Mo–O (1.96 to 2.12 Å) bonds per nm², for the two new faces together.", "In the slab's middle, the orbitals that have a U started from the crystal's own filling. Near its faces they went on from a thinner slab's, which had started from that too. The free atoms were slightly shaken. The outer ions' other fillings weren't searched, and one may lie lower.", "The remaining notes are on the crystal's structure and ground state.", "The gap in r²SCAN+U may be too narrow, but a U on Mo or W can also open a gap in a crystal that is really a metal.", "r²SCAN+U can choose the wrong magnetic order, or give one to a crystal that really has none."], "caution": "Some of these results are doubtful; see the notes after them.", "structure": {"cell": {"a": 7.489, "b": 7.473, "c": 10.569}, "sites": [["Gd", "4a", 0.038, 0.0134, 0.2443], ["Gd", "4a", 0.1987, 0.2535, 0.5173], ["Gd", "4a", 0.217, 0.2444, 0.9673], ["Mo", "4a", 0.004, 0.5, 0.7495], ["O", "4a", 0.0006, 0.7674, 0.3826], ["O", "4a", 0.038, 0.7483, 0.116], ["O", "4a", 0.0892, 0.2539, 0.7432], ["O", "4a", 0.1244, 0.5535, 0.6023], ["O", "4a", 0.1799, 0.9626, 0.6246], ["O", "4a", 0.1977, 0.5323, 0.8724], ["O", "4a", 0.2169, 0.961, 0.8725]], "relaxed_in": "r²SCAN+U (U = 2.7 eV on Mo)", "starting_structure": "a calculated one from the Materials Project", "slab": {"atoms": 132, "thickness_A": 22.5, "surface_cell": {"a": 7.47, "b": 10.57, "gamma": 90.0}}}, "values": {"surface_energy_J_per_m2": null, "ionisation_energy_eV": null, "electron_affinity_eV": null}, "ground_state": {"method": "r²SCAN+U", "program": "dft", "energy_above_hull_meV_per_atom": 0, "magnetic_order": "antiferromagnetic"}, "notes_on_the_results": {"notes": ["More than 3.5 Å below the face, neighbouring atoms move 0.9 Å against each other as the slab relaxes, so it may no longer be a piece of this crystal. So its figures are unreliable, and none is given as a value.", "The slab is bare and stoichiometric. A learned potential (PET-OMat, with Tb for Gd) chose its cut and starting positions, from which r²SCAN+U relaxed it, with its middle held."], "on_the_method": {"known_error": "None applies, since it gives no value."}}, "run_times": {"this_property": ["The learned potential PET-OMat, first guess at the structure, which DFT may not use (44 atoms): 11 s on 4 vCPUs (AMD EPYC).", "The learned potential PET-OMat, screening and relaxations of candidate slabs, 4 runs: from 1.8 min (at most 96 atoms, 1 face) to 8.1 min (at most 200 atoms, 6 faces) on 16 vCPUs (AMD EPYC), summing to 17 min.", "r²SCAN+U single point, 11 runs (spin-polarised): from 58 s (44 atoms, 24 k-points) to 11 min (132 atoms, 12 k-points, cell with vacuum) on 16 vCPUs (AMD EPYC), summing to 51 min.", "r²SCAN+U relaxation in a fixed cell, 8 runs (spin-polarised): from 2.2 min (44 atoms, 24 k-points, 7 steps) to 15 min (132 atoms, 6 k-points, cell with vacuum, 8 steps) on 16 vCPUs (AMD EPYC), summing to 58 min.", "r²SCAN+U single point with band energies, 3 runs (spin-polarised): from 41 s (44 atoms, 18 k-points, bands at 1 k-point) to 18 min (132 atoms, 12 k-points, bands at 17 k-points, cell with vacuum) on 16 vCPUs (AMD EPYC), summing to 30 min.", "HSE06 single point with band energies (44 atoms, 18 k-points, bands at 3 k-points, spin-polarised): 4.0 min on 32 vCPUs (AMD EPYC).", "PBEsol+U single point, 2 runs (44 atoms, 4 k-points, spin-polarised): 20 to 56 s each on 4 vCPUs (Intel Xeon).", "PBEsol+U search for the lowest filling of the orbitals (44 atoms, 4 k-points, spin-polarised, light settings): 2.2 min on 16 vCPUs (AMD EPYC).", "HSE06 single point with band energies (44 atoms, 18 k-points, bands at 3 k-points, spin-polarised): 23 min on 32 vCPUs (AMD EPYC).", "HSE06 single point (88 atoms, 6 k-points, spin-polarised, cell with vacuum): 2.7 h on 32 vCPUs (AMD EPYC).", "r²SCAN+U single point, unfinished, 2 runs (132 atoms, 6 k-points, spin-polarised, cell with vacuum): 5.0 h each on 32 vCPUs (AMD EPYC).", "Together these used 464 vCPU-hours.", "These runs were for 5 cuts of its faces together."]}}